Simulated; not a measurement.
{"formula": "LuPt3", "space_group": "Pm-3m", "property": "relaxed structure and ground state", "method": {"name": "r²SCAN+rVV10", "program": "dft", "spin_orbit_shift_from": {"band gap": "r²SCAN+rVV10+SOC", "formation energy": "r²SCAN+rVV10+SOC"}, "in_general": "The crystal is relaxed with density functional theory in a plane-wave PAW code, using r²SCAN+rVV10, with spin. That is r²SCAN, a meta-GGA functional, with the nonlocal rVV10 term for dispersion forces. DFT starts from a learned potential's guess (PET-MAD or PET-OMat) where that lies near the starting structure, and from the starting structure too where the guess goes far. A few collinear magnetic orders are tried wherever a moment survives, and the relaxation keeps the starting symmetry unless such an order lowers it. All this is at 0 K, for perfectly ordered crystals, without zero-point energy, spin–orbit coupling or a Hubbard U."}, "values": {"volume_Å3_per_atom": 16.41, "density_g_per_cm3": 19.23, "formation_energy_eV_per_atom": -1.125, "cohesive_energy_eV_per_atom": 6.86, "band_gap_eV": 0.0, "formation_energy_with_spin_orbit_eV_per_atom": -1.091, "band_gap_with_spin_orbit_eV": 0.0, "magnetic_order": "none"}, "structure": {"cell": {"a": 4.034}, "sites": [["Lu", "1a", 0, 0, 0], ["Pt", "3c", 0, 0.5, 0.5]], "relaxed_in": "r²SCAN+rVV10", "starting_structure": "a measured one from the Crystallography Open Database", "before_relaxation": {"space_group": "Pm-3m", "cell": {"a": 4.027}, "sites": [["Lu", "1a", 0, 0, 0], ["Pt", "3c", 0, 0.5, 0.5]]}}, "measured": ["Measured at an unlisted temperature: a = 4.027 Å (Erdmann and Keller, Journal of Solid State Chemistry 7, 40, 1973; COD 1523563). The relaxed volume is 0.5% larger."], "notes_on_the_results": {"notes": ["Relaxed LuPt₃: space group Pm-3m, 4 atoms in the primitive cell, 16.41 Å³ per atom, 19.23 g/cm³", "Neighbours: Lu has 12 Pt at 2.85 Å [cuboctahedron]. Pt has 4 Lu at 2.85 Å and 8 Pt at 2.85 Å [cuboctahedron].", "Formation energy: −1.125 eV per atom, from hcp Lu (space group P6_3/mmc, ferromagnetic in r²SCAN+rVV10, unlike the real metal; the moments lower it by about 25 meV per atom) and fcc Pt (space group Fm-3m).", "Magnetism: no moments. No lower state came from starting with parallel spins.", "Band gap (r²SCAN+rVV10): none, so it is a metal. The density of states at the Fermi level, averaged over about 0.1 eV, is 0.73 per eV per atom.", "In r²SCAN+rVV10 it is a metal with spin–orbit coupling and without it. The coupling lowers the density of states at the Fermi level by 0.02 per eV per atom, to 0.71.", "In r²SCAN+rVV10 the coupling raises the formation energy by 0.034 eV per atom, to −1.091."]}, "run_times": {"this_calculation": ["r²SCAN+rVV10 single point, 4 runs (4 atoms): from 3 s (500 k-points, light settings) to 6 s (500 k-points, spin-polarised, light settings) on 4 vCPUs, summing to 20 s.", "r²SCAN+rVV10 relaxation (4 atoms, 9×9×9 k-mesh, 5 steps): 6 s on 4 vCPUs (AMD EPYC).", "r²SCAN+rVV10 relaxation (4 atoms, 3,456 k-points, 5 steps): 6 s on 16 vCPUs (AMD EPYC).", "r²SCAN+rVV10 single point with band energies (4 atoms, 686 k-points, bands at 140 k-points): 10 s on 4 vCPUs (Intel Xeon).", "r²SCAN+rVV10 single point with density of states (4 atoms, 2,000 k-points): 8 s on 4 vCPUs (Intel Xeon).", "r²SCAN+rVV10+SOC single point with density of states (4 atoms, 2,000 k-points): 6 s on 16 vCPUs (AMD EPYC).", "Together these used 6.1 vCPU-minutes."]}}